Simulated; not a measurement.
{"material": "amorphous SiO₂/largely crystalline HfO₂ with an oxide layer of 75% Ta and 25% Be", "family": "dipole layers between amorphous silica and largely crystalline hafnia", "design": {"dopant": "Ta", "codopant": "Be", "share": 25}, "added_cations_1e14_per_cm2": {"Be": 1.81, "Ta": 5.44}, "method": "Learned potentials made this structure. NEP89 quenched the two films, and PET-MAD relaxed them, and then, with every mass set to 25 u, melted the middle of the stack at 5000 K, held it at 3200 K for 4.5 ps, cooled it to 1400 K in 9 ps and then to 100 K, and relaxed it. r²SCAN at 500 eV (PAW, Γ point, dipole correction) then relaxed it for up to 12 steps, towards 0.12 eV/Å. Atoms tagged 0 stayed where the potentials put them, and those tagged 2 moved as one body. The undoped stacks' and crystalline oxides' values were calculated beforehand in the DFT code, with the same PAW files. A threshold shift is the vacuum step of a blank, which is the same stack with a layer of HfO₂, less this stack's.", "check_against_measurements": "This method missed its check: for six elements, differences between mean shifts were 0.32 V off, where 0.25 was allowed and predicting no change gives 0.44. That supports a large change's direction, and not its size. The other quantities are unchecked. No measured shift was compared for Be.", "limits": "There is no silicon channel, gate metal or fixed charge, and the layer was put at the interface by hand. The potentials have no explicit long-range electrostatics. PET-MAD's energies favour large dipoles more than r²SCAN's do, so it probably exaggerates differences between layers. The slab's free faces can set its gap. The melt's height is fixed by an assumed volume for each oxide, which the added thickness mostly repeats.", "note": "This is one small glass. Its step scatters from glass to glass by 0.6 to 1.2 V, depending on the layer, so only the mean of many is a prediction. A state's shares are as the DFT code divides it among the atoms, and another division would give other shares.", "zero_of_the_shifts": "The blank only adds HfO₂ to HfO₂, which should shift nothing, yet its vacuum step lies 0.26 ± 0.05 V from that of the stack with no layer, for an unknown cause. So the zero of these shifts is unsure by about that much, and those from the blank were mostly more negative than the measured ones. This layer's mean shift is negative from the blank and positive from the stack with no layer, so the calculation doesn't show which way it moves a threshold.", "threshold_shift_of_all_cells_V": {"mean": -0.051, "standard_error": 0.069, "cells": 128, "mean_from_the_stack_with_no_layer": 0.214}, "r2SCAN": {"vacuum_step_hafnia_less_silica_eV": -0.951, "slab_gap_eV": 3.914, "highest_filled_state_shares": {"O": 0.93, "Si": 0.0, "Hf": 0.07, "Ta": 0.0, "Be": 0.0}, "lowest_empty_state_shares": {"O": 0.35, "Si": 0.01, "Hf": 0.03, "Ta": 0.61, "Be": 0.0}, "threshold_shift_V": -0.477, "largest_force_left_eV_per_angstrom": 0.094, "dopants": {"Be": {"effective_coordination_number": 3.36, "oxygen_bond_angstrom": 1.612, "share_of_its_oxygens_on_Si": 0.33, "share_of_its_oxygens_on_Hf": 0.5}, "Ta": {"effective_coordination_number": 4.52, "oxygen_bond_angstrom": 1.898, "share_of_its_oxygens_on_Si": 0.48, "share_of_its_oxygens_on_Hf": 0.28}}, "Si_O_Si_bridges": 40, "oxygens_on_one_Si": 16, "O_O_bonds": 0}, "structure_from_the_learned_potentials": {"cell_angstrom": [10.5, 10.5, 29.0], "elements": "O Si Si Si O O O Si O O O Si Si O Si O Si Si Si O Si O O Si O O O Si Si O O O O O Si O O Si O O Si O O O O Si O O Si O O O O Si O Si O O O Si Si O O Si O O O O O O O O O O O O O O O Hf O O O Hf O O O Hf O O Hf O Hf O O O O Hf O O O Hf O O Hf O O Hf Hf Hf O O O Hf O Hf O O O O O Hf Hf Hf Hf O O O Hf Hf O O Hf O O O Hf Hf Hf O Hf O O O O Ta O O O Ta O O O O O Ta O Ta Be O Ta O O O Be O O Ta O", "tags": "0011110000011011100100011010011000111010011111001101010011111000110111101221211111121212122121112112222112212112212122121212211112221222112122211111111111111111111111111", "positions_angstrom": [[3.377, 3.662, 5.744], [4.443, 4.417, 6.728], [6.982, 6.387, 8.959], [4.649, 10.056, 15.425], [6.238, 4.0, 12.17], [1.753, 6.707, 11.169], [4.053, 10.207, 8.193], [3.452, 9.07, 7.19], [10.32, 10.194, 5.558], [0.429, 7.787, 6.841], [9.6, 4.135, 7.056], [2.546, 9.618, 12.214], [4.096, 0.404, 9.654], [0.727, 4.237, 5.1], [2.379, 5.175, 14.925], [7.694, 1.115, 15.034], [0.581, 7.828, 10.999], [1.226, 7.245, 8.19], [0.24, 4.218, 8.174], [2.304, 5.75, 13.43], [5.361, 7.169, 6.672], [0.87, 9.965, 8.013], [9.397, 2.346, 5.067], [8.107, 7.464, 11.644], [0.991, 1.472, 9.489], [4.699, 8.564, 6.286], [8.031, 2.166, 10.862], [9.644, 3.925, 5.469], [10.428, 0.563, 8.688], [1.103, 9.247, 11.563], [9.38, 0.231, 9.894], [4.219, 6.012, 6.605], [7.773, 5.666, 7.7], [6.551, 6.678, 5.68], [0.738, 2.775, 10.377], [3.357, 1.738, 9.194], [10.18, 3.742, 9.594], [0.819, 9.331, 6.513], [3.215, 6.168, 15.872], [2.749, 7.837, 8.028], [1.814, 3.294, 5.947], [7.83, 7.218, 10.048], [2.258, 0.078, 13.476], [6.302, 1.243, 12.857], [1.789, 2.443, 16.4], [2.934, 6.664, 12.274], [6.019, 4.172, 6.336], [0.948, 5.666, 8.286], [9.244, 1.133, 11.295], [5.568, 0.912, 10.123], [9.992, 1.498, 7.434], [9.715, 7.5, 11.766], [1.41, 1.772, 5.537], [3.435, 3.263, 9.51], [2.364, 9.515, 6.062], [7.235, 5.285, 6.19], [3.255, 8.204, 12.662], [2.104, 3.668, 10.363], [0.38, 7.873, 9.414], [7.85, 5.803, 14.106], [5.344, 4.883, 11.174], [4.112, 3.984, 8.253], [5.928, 7.349, 8.2], [10.37, 1.303, 5.853], [6.154, 5.313, 9.854], [10.494, 2.153, 11.665], [1.483, 3.366, 7.545], [7.363, 8.751, 12.271], [3.426, 10.22, 10.96], [4.583, 3.461, 10.669], [4.294, 5.968, 11.687], [8.346, 4.826, 5.074], [7.865, 4.16, 14.136], [3.513, 5.214, 22.116], [0.012, 10.463, 22.112], [8.815, 3.751, 19.887], [7.011, 7.742, 21.925], [1.415, 7.962, 18.211], [3.82, 6.992, 18.116], [3.368, 8.033, 19.819], [5.302, 6.565, 20.246], [1.793, 1.306, 20.135], [1.85, 3.843, 20.009], [0.012, 3.74, 23.501], [3.859, 1.657, 18.093], [8.761, 2.447, 23.873], [9.408, 6.526, 17.156], [1.762, 1.077, 22.395], [6.778, 6.368, 15.216], [5.261, 7.699, 23.881], [3.513, 3.739, 23.498], [8.813, 6.733, 20.074], [5.264, 1.076, 22.395], [3.34, 9.657, 18.481], [1.855, 6.562, 20.339], [0.133, 4.077, 18.043], [3.511, 2.488, 21.912], [8.696, 0.335, 18.53], [5.25, 1.369, 20.281], [1.766, 4.887, 23.932], [3.512, 10.461, 22.109], [8.762, 6.332, 22.412], [1.761, 2.446, 23.866], [0.988, 7.444, 15.623], [8.746, 4.873, 18.185], [8.762, 10.143, 23.929], [0.013, 5.216, 22.12], [6.96, 7.803, 19.72], [0.011, 8.996, 23.508], [1.378, 10.297, 18.735], [3.506, 8.928, 15.512], [5.262, 2.445, 23.867], [0.005, 2.492, 21.914], [7.852, 7.578, 16.401], [5.263, 4.886, 23.931], [0.24, 7.652, 19.848], [0.003, 7.743, 21.926], [8.759, 7.7, 23.887], [10.016, 9.451, 19.186], [7.011, 2.49, 21.913], [5.109, 3.94, 20.06], [8.762, 1.08, 22.398], [6.884, 2.751, 19.821], [5.264, 6.328, 22.409], [7.014, 3.739, 23.5], [6.817, 4.21, 18.351], [5.379, 9.073, 19.873], [9.195, 6.457, 14.696], [5.172, 0.102, 18.564], [3.512, 8.995, 23.504], [7.014, 5.215, 22.117], [1.763, 10.142, 23.926], [0.204, 2.831, 19.747], [5.261, 10.142, 23.927], [1.759, 7.7, 23.879], [8.764, 4.888, 23.933], [5.132, 5.414, 18.562], [3.467, 2.794, 19.812], [7.012, 8.994, 23.507], [8.569, 1.195, 20.279], [1.762, 6.329, 22.409], [7.013, 10.462, 22.112], [3.51, 7.74, 21.924], [5.58, 9.99, 16.722], [0.889, 4.863, 15.591], [6.262, 2.206, 11.374], [3.286, 3.83, 14.887], [7.673, 9.035, 18.211], [3.733, 4.108, 17.806], [1.546, 0.791, 15.194], [1.708, 9.126, 20.397], [8.116, 9.055, 15.084], [3.831, 1.016, 15.451], [6.754, 6.674, 18.018], [6.926, 1.368, 18.284], [2.487, 7.783, 16.606], [8.611, 3.437, 16.715], [3.81, 2.789, 16.411], [10.41, 6.306, 15.681], [7.576, 6.222, 12.555], [7.451, 2.873, 15.426], [1.338, 10.086, 16.613], [10.454, 1.325, 14.776], [8.853, 0.313, 12.588], [0.801, 3.706, 16.678], [5.679, 3.049, 15.99], [10.426, 1.346, 18.296], [7.405, 10.08, 13.693], [5.554, 9.77, 14.137]]}, "structure_after_r2SCAN": {"cell_angstrom": [10.5, 10.5, 29.0], "elements": "O Si Si Si O O O Si O O O Si Si O Si O Si Si Si O Si O O Si O O O Si Si O O O O O Si O O Si O O Si O O O O Si O O Si O O O O Si O Si O O O Si Si O O Si O O O O O O O O O O O O O O O Hf O O O Hf O O O Hf O O Hf O Hf O O O O Hf O O O Hf O O Hf O O Hf Hf Hf O O O Hf O Hf O O O O O Hf Hf Hf Hf O O O Hf Hf O O Hf O O O Hf Hf Hf O Hf O O O O Ta O O O Ta O O O O O Ta O Ta Be O Ta O O O Be O O Ta O", "tags": "0011110000011011100100011010011000111010011111001101010011111000110111101221211111121212122121112112222112212112212122121212211112221222112122211111111111111111111111111", "positions_angstrom": [[3.377, 3.662, 5.744], [4.443, 4.417, 6.728], [7.004, 6.376, 8.955], [5.076, 9.713, 15.365], [6.339, 3.918, 12.21], [1.958, 6.6, 11.16], [4.053, 10.207, 8.193], [3.452, 9.07, 7.19], [10.32, 10.194, 5.558], [0.429, 7.787, 6.841], [9.6, 4.135, 7.056], [2.709, 9.473, 12.238], [4.168, 0.344, 9.685], [0.727, 4.237, 5.1], [2.844, 4.741, 14.787], [8.129, 0.781, 15.086], [0.767, 7.704, 11.033], [1.226, 7.245, 8.19], [0.24, 4.218, 8.174], [2.656, 5.446, 13.35], [5.361, 7.169, 6.672], [0.87, 9.965, 8.013], [9.397, 2.346, 5.067], [8.325, 7.269, 11.62], [1.016, 1.483, 9.45], [4.699, 8.564, 6.286], [8.105, 2.083, 10.902], [9.644, 3.925, 5.469], [10.428, 0.563, 8.688], [1.225, 9.102, 11.69], [9.439, 0.188, 9.912], [4.219, 6.012, 6.605], [7.773, 5.666, 7.7], [6.551, 6.678, 5.68], [0.793, 2.774, 10.364], [3.427, 1.7, 9.294], [10.216, 3.742, 9.607], [0.819, 9.331, 6.513], [3.774, 5.674, 15.725], [2.749, 7.837, 8.028], [1.814, 3.294, 5.947], [7.928, 7.133, 10.034], [2.55, -0.026, 13.481], [6.577, 1.163, 12.979], [2.334, 2.159, 16.459], [3.141, 6.53, 12.264], [6.019, 4.172, 6.336], [0.948, 5.666, 8.286], [9.354, 1.09, 11.312], [5.626, 0.819, 10.23], [9.992, 1.498, 7.434], [9.926, 7.231, 11.739], [1.41, 1.772, 5.537], [3.513, 3.239, 9.542], [2.364, 9.515, 6.062], [7.235, 5.285, 6.19], [3.402, 8.063, 12.714], [2.165, 3.65, 10.364], [0.492, 7.877, 9.467], [8.295, 5.468, 14.018], [5.492, 4.797, 11.163], [4.112, 3.984, 8.253], [5.928, 7.349, 8.2], [10.37, 1.303, 5.853], [6.27, 5.227, 9.828], [10.582, 2.138, 11.662], [1.483, 3.366, 7.545], [7.678, 8.595, 12.232], [3.498, 10.054, 10.927], [4.672, 3.424, 10.683], [4.532, 5.973, 11.632], [8.346, 4.826, 5.074], [8.348, 3.822, 13.937], [4.148, 4.695, 22.013], [0.647, 9.944, 22.01], [9.406, 3.265, 19.836], [7.646, 7.222, 21.823], [2.082, 7.555, 18.121], [4.462, 6.555, 18.0], [3.986, 7.591, 19.716], [5.94, 6.088, 20.152], [2.425, 0.845, 20.045], [2.488, 3.383, 19.936], [0.648, 3.221, 23.399], [4.56, 1.272, 17.961], [9.396, 1.927, 23.77], [9.99, 6.155, 17.069], [2.397, 0.558, 22.293], [7.266, 5.963, 15.198], [5.896, 7.18, 23.778], [4.148, 3.22, 23.396], [9.438, 6.213, 19.939], [5.899, 0.557, 22.293], [3.95, 9.28, 18.443], [2.481, 6.094, 20.22], [0.687, 3.75, 18.038], [4.146, 1.969, 21.809], [9.313, -0.11, 18.422], [5.876, 0.878, 20.186], [2.401, 4.368, 23.83], [4.147, 9.942, 22.007], [9.397, 5.813, 22.31], [2.396, 1.927, 23.764], [1.543, 7.02, 15.566], [9.305, 4.551, 18.215], [9.398, 9.624, 23.827], [0.648, 4.697, 22.017], [7.56, 7.352, 19.639], [0.646, 8.477, 23.405], [1.978, 9.862, 18.657], [3.976, 8.548, 15.464], [5.897, 1.926, 23.765], [0.64, 1.972, 21.812], [8.404, 7.175, 16.311], [5.898, 4.366, 23.828], [0.879, 7.192, 19.743], [0.638, 7.224, 21.824], [9.394, 7.181, 23.785], [10.618, 8.973, 19.05], [7.646, 1.97, 21.81], [5.713, 3.463, 19.976], [9.397, 0.56, 22.295], [7.503, 2.279, 19.737], [5.899, 5.809, 22.306], [7.649, 3.219, 23.398], [7.431, 3.77, 18.321], [5.985, 8.597, 19.769], [9.662, 6.1, 14.621], [5.809, -0.342, 18.463], [4.147, 8.476, 23.402], [7.649, 4.696, 22.015], [2.398, 9.622, 23.824], [0.818, 2.417, 19.679], [5.896, 9.622, 23.825], [2.394, 7.181, 23.777], [9.399, 4.368, 23.831], [5.75, 4.943, 18.485], [4.087, 2.312, 19.725], [7.647, 8.475, 23.404], [9.15, 0.659, 20.188], [2.397, 5.81, 22.307], [7.648, 9.942, 22.01], [4.145, 7.22, 21.822], [6.097, 9.586, 16.588], [1.379, 4.476, 15.521], [6.362, 2.095, 11.494], [3.709, 3.367, 14.7], [8.218, 8.615, 18.121], [4.299, 3.718, 17.72], [1.918, 0.601, 15.247], [2.308, 8.652, 20.312], [8.525, 8.692, 14.984], [4.284, 0.666, 15.412], [7.399, 6.207, 17.949], [7.558, 0.94, 18.171], [3.087, 7.275, 16.501], [9.15, 3.258, 16.569], [4.38, 2.45, 16.303], [10.907, 5.918, 15.62], [7.866, 6.012, 12.542], [8.009, 2.594, 15.323], [1.784, 9.796, 16.557], [10.81, 1.187, 14.927], [9.096, 0.22, 12.6], [1.318, 3.39, 16.67], [6.224, 2.818, 15.876], [11.019, 0.951, 18.257], [7.763, 9.837, 13.725], [5.905, 9.503, 14.014]]}, "run_times": ["melt and quench of 2 cells with the learned potential PET-MAD, 64 runs (169 atoms): 2,091 to 5,476 s each on 4 vCPUs (AMD EPYC, Intel Xeon).", "r²SCAN relaxation, 128 runs (169 atoms): 141 to 1,250 s each on 16 vCPUs (AMD EPYC, Intel Xeon).", "HSE06 single point, 4 runs (169 atoms): 439 to 1,078 s each on 16 vCPUs (AMD EPYC, Intel Xeon)."]}